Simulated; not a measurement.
{"formula": "Cu6Zn3Ga2", "space_group": "C2/m", "property": "Bader charges", "method": {"name": "r²SCAN, with Bader's analysis of the density", "program": "our DFT code", "known_error": "In our tests on over 100 crystals, our DFT code's and VASP's mean charges of an element differed by 0.01 e in the median, and by about 0.3 e at most, in perchlorates, where our DFT code's match a calculation with all the electrons."}, "notes": ["Sites are numbered by element in the order of the structure's list, and are given only where an element's atoms differ by 0.05 e or more.", "A Bader charge is not an oxidation state: in a salt it's usually smaller, and in an alloy it also counts how the atoms share the space.", "Our own script averages the atoms' charges, and gives any maximum of the density on a bond between two like atoms of a non-metal or metalloid to those atoms.", "Electrons between the atoms, as in an electride, count as an atom's unless the density has a maximum there."], "structure": {"cell": {"a": 5.045, "b": 7.879, "c": 7.598, "beta": 107.59}, "sites": [["Cu", "4g", 0, 0.22, 0], ["Cu", "8j", 0.0809, 0.2645, 0.343], ["Zn", "2c", 0, 0, 0.5], ["Zn", "4i", 0.2678, 0, 0.8519], ["Ga", "4i", 0.268, 0, 0.2283]], "relaxed_in": "r²SCAN", "starting_structure": "a calculated one from the Alexandria database"}, "values": {"mean_charges_e": {"Cu": -0.13, "Zn": 0.16, "Ga": 0.14}, "charges_of_unlike_sites_e": {"Zn1": 0.2, "Zn2": 0.14}, "mean_basin_volumes_Å3": {"Cu": 12.8, "Zn": 12.8, "Ga": 14.2}}, "ground_state": {"method": "r²SCAN", "program": "our DFT code", "energy_above_hull_meV_per_atom": 87, "magnetic_order": "none"}, "run_times": {"this_property": ["Our DFT code, r²SCAN single point with Bader charges (11 atoms, 640 k-points): 36 s on 16 vCPUs (Intel Xeon)."]}}